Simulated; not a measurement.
{"property": "capture of carriers at a defect's level", "host": "zinc-blende BAs", "formula": "BAs", "space_group": "F-43m", "defect": "a vacancy of B", "symbol": "v_B", "level": "(-1/-2)", "series": ["Capture at the levels of v_B in zinc-blende BAs", "Capture at the (-1/-2) level of v_B in zinc-blende BAs, alone and with a neighbouring defect", "Capture at the (-1/-2) level of defects on a site of B in zinc-blende BAs", "Capture at the (-1/-2) level of a vacancy on a cation's site, in several hosts"], "method": "Every value is calculated by DFT, and not measured, in our plane-wave PAW DFT code. Each is under its method's name: the screened hybrid HSE06; DD-r²SCAN, which is r²SCAN with a share of 1/ε∞ = 0.107 of unscreened exact exchange; the middle-range hybrid HISS; or plain r²SCAN, whose gap is too narrow. The cell has 216 sites, on r²SCAN's lattice, with a shifted 2×2×2 k-mesh and smooth cutoffs centred on 300 eV (HSE06 and HISS) and 360 eV (DD-r²SCAN and r²SCAN). The defect's runs and the band edges take large frozen cores for As. Each charge's start came from a search of many sites, shapes and spins in r²SCAN and HSE06, on an earlier build. HSE06 relaxed those starts. To find two states that a downhill path joins, one charge's structure is then given the other charge and relaxed. Each method relaxed both states at those spins, and followed each along the line through the minima, with closed shells kept unpolarised. Lower electronic states were searched for at both minima's structures, and not at the other points. The points take a looser SCF tolerance than the default, which moved a test's energy by under 0.2 meV. Where the carrier leaves its orbital on the defect, the difference of the two curves is extended as a straight line. Levels have Kumagai and Oba's correction (Phys. Rev. B 89, 195205), and count from that method's own band edges. The ions beyond the cell are added, as a second vibration that a point charge displaces, to the relaxation energies, Huang–Rhys factors, light, barriers and cross-sections. Cross-sections follow Alkauskas, Yan and Van de Walle (Phys. Rev. B 90, 075202), on each method's anharmonic curves. All take HSE06's electron–phonon coupling with the bands within 26 meV of the edge, uncorrected for the cell's charge, and a point charge's Sommerfeld factor at HSE06's harmonic mean mass. That analysis is by our own code. There is no spin–orbit coupling, dispersion term, vibrational entropy or narrowing of the gap by vibrations.", "lab_check": {"result": "This kind missed most of the marks that were set before it was compared with measurements. Only its levels passed. The figures are HSE06's, mostly for Si, Ge and GaN, and no gate oxide or silicon nitride was checked.", "levels": "Passed in HSE06 and DD-r²SCAN, and missed in the other two. 55 of 57 were found, and missed by 0.13 eV on average (10% of the gap), and by up to 0.67. DD-r²SCAN's missed by 0.13, HISS's by 0.18 and r²SCAN's by 0.28. Differences within a host missed by 0.14 eV, which is 90% of their mean size, though those over 0.2 eV had the right sign in 93% of pairs. The only three in oxides (Ga₂O₃ and ZnO) were all about 0.4 eV too shallow (34 to 71% of their depth). HSE06's gaps of GaN and AlN are 8% too narrow, and the other hybrids' 5 to 16% too wide. Oxides' gaps may be further off.", "relaxation_energies": "Missed. 20 were too large by 0.17 eV on average (53% of the measured mean), as an offset and not a factor, and the other hybrids' were larger still. In GaN about 0.07 eV of that comes from how the measured ones are defined. Changes within a host were good to 28%, and those over 0.1 eV had the right sign in 96% of pairs. Ten phonon energies were 37% too low, largely as they leave out the ions beyond the cell.", "light": "Missed. All 16 energies were too low, by 0.45 eV on average (17%; DD-r²SCAN's missed by 12% and HISS's by 11%) and by up to 1.3 in ZnO, though changes over 0.2 eV within a host all had the right sign. Ten widths in GaN were within 11% on average, but their order was unreliable.", "cross_sections": "Missed badly. 30 of 44 got a value. The 16 that release under three times their relaxation energy were off by a median factor of 10, and by up to 10⁵. The other 14 were off by a median factor of about 6,000, and by up to 10¹⁰ or more, nearly all too low, as were all 7 at attractive centres.", "barriers": "Missed. The cross-sections' own had a value for only 11, which missed by 0.02 eV on average, or as much as their size. Of the 16 classical barriers on the curves, 8 were under 0.1 eV, and the rest were 0.12 to 2.3 eV. So a high barrier or a small cross-section here doesn't show that the real capture is slow."}, "known_error": "A random sample, of 69 levels of 25 defects, was repeated in HSE06 in a cell about twice as large, at one k-point. In gaps over 2 eV the levels moved by 0.3% of the gap on average, the relaxation energies by 1.5% of their mean and the barriers by 5% of theirs. In narrower gaps those were 1.3%, 7% and 27%, the last mostly in a few cases. Cross-sections typically moved under twofold, but at worst by over 10⁵ (in Ge). By the later, fuller set of those repeats, about one in nine distances between the minima, and one in seven Huang–Rhys factors, moved by 10% or more. Searching 26 crossings in all coordinates changed their barriers by about 20% of their mean, and lowered 5 by over 0.1 eV. In a small cell, VASP's HSE06 repeated 172 sums of the two relaxation energies to 0.3% of their mean in the wider gaps, and to 0.5% in the narrower. In one more it ended in another electronic state, and was 55% higher. A barrier that rests on an extended curve is rough. Searching 61 defects again, with three times the random moves, found a lower state at 7 of their 183 stable charges (4%).", "definitions": "Q is the mass-weighted distance along the straight line from the higher charge's minimum (x = 0) to the lower's (x = 1). A charge's relaxation energy is its energy at the other's structure above its own minimum. Its phonon energy is from the cell's curvature along Q about that minimum, and its Huang–Rhys factor counts the phonons in its relaxation. A barrier on the curves is the least classical energy at which the two states meet, with the carrier at its band's edge. Tunnelling or a crossing off the line can make a real activation energy far lower, and a repulsive centre's field adds to it. Marcus's is (released − λ)²/4λ, for the mean relaxation energy λ, where the two are within twofold. A capture is inverted if it releases more than the final charge's relaxation energy. Light's energies are vertical ones, between the level and that band's edge. They're given where they lie in the gap and both charges keep the carrier on the defect, and don't show that it glows. A width is at half height, for a Gaussian. It takes one vibration along the line for all those in the cell, and so is narrower than they would give wherever soft and stiff ones both take part. A cross-section is for direct capture by many phonons alone, into one final structure, and is the coefficient over √(3kT/m), with the density-of-states mass. It leaves out capture through excited or hydrogen-like states, other vibrations, Auger capture and light, so a real one can be far larger. The carrier is taken to be in its band, though many oxides trap holes by themselves. A host's atom between the sites, with an empty site beside it, has sometimes just swung aside by about 1 Å, with its bonds whole. A small v is a vacancy.", "notes_with_values_in_HSE06_unless_they_name_another_method": ["Some of these results are doubtful; see the notes after them."], "band_gap_eV": {"HSE06": 1.83, "DD-r²SCAN": 1.88, "HISS": 2.15, "r²SCAN": 1.38}, "level_above_valence_band_eV": {"HSE06": 1.15, "DD-r²SCAN": 1.15, "HISS": 1.34, "r²SCAN": 0.89}, "distance_between_the_minima_u½Å": {"HSE06": 2.35, "DD-r²SCAN": 2.3, "HISS": 2.11, "r²SCAN": 1.31}, "longest_move_of_an_atom_Å": {"HSE06": 0.13, "DD-r²SCAN": 0.13, "HISS": 0.11, "r²SCAN": 0.06}, "states": [{"charge": -1, "net_spin_μB": 2, "structure_in_HSE06": "A 4-fold site of B is empty.", "relaxation_energy_eV": {"HSE06": 0.13, "DD-r²SCAN": 0.18, "HISS": 0.15, "r²SCAN": 0.08}, "phonon_energy_meV": {"HSE06": 19, "DD-r²SCAN": 20, "HISS": 22, "r²SCAN": 22}, "Huang_Rhys_factor": {"HSE06": 6.9, "DD-r²SCAN": 9.0, "HISS": 6.6, "r²SCAN": 3.7}}, {"charge": -2, "net_spin_μB": 1, "structure_in_HSE06": "A 4-fold site of B is empty.", "relaxation_energy_eV": {"HSE06": 0.13, "DD-r²SCAN": 0.12, "HISS": 0.15, "r²SCAN": 0.08}, "phonon_energy_meV": {"HSE06": 18, "DD-r²SCAN": 17, "HISS": 23, "r²SCAN": 21}, "Huang_Rhys_factor": {"HSE06": 7.2, "DD-r²SCAN": 6.9, "HISS": 6.3, "r²SCAN": 3.9}}], "electron_capture": {"reaction": "v_B(-1) + e⁻ → v_B(-2)", "centre": "repulsive", "energy_released_eV": {"HSE06": 0.68, "DD-r²SCAN": 0.73, "HISS": 0.81, "r²SCAN": 0.49}, "barrier_rests_on_an_extended_curve_in": "HSE06, DD-r²SCAN, HISS and r²SCAN", "barrier_on_the_curves_eV": {"HSE06": 1.1, "DD-r²SCAN": 1.35, "HISS": 0.82, "r²SCAN": "0.5 to 1.4, by where the extension begins"}, "Marcus's_barrier_eV": {"HSE06": 0.57, "DD-r²SCAN": 0.57, "HISS": 0.75, "r²SCAN": 0.51}, "emitted_light_eV": {"HSE06": 0.55, "DD-r²SCAN": 0.61, "HISS": 0.67, "r²SCAN": 0.41}, "its_width_at_0_K_eV": {"HSE06": 0.09, "DD-r²SCAN": 0.09}, "absorbed_light_that_frees_the_carrier_eV": {"HSE06": 0.81, "DD-r²SCAN": 0.9, "HISS": 0.96, "r²SCAN": 0.57}, "doubts_on_the_cross_section": "In HSE06 the capture releases over three times its relaxation energy, where one vibration gives far too little, and other routes usually take over. The coupling is that of one of several orbitals of nearly the same energy, so the carrier's own may differ.", "direct_multiphonon_cross_section_at_300_K_cm²": {"HSE06": "under 1e-24", "DD-r²SCAN": "under 1e-24", "HISS": "under 1e-24"}, "in_HSE06": {"coupling_eV_per_u½Å": 0.012, "coupling_taken_at": "v_B(-1)", "Sommerfeld_factor_at_300_K": 0.016}}, "hole_capture": {"reaction": "v_B(-2) + h⁺ → v_B(-1)", "centre": "attractive", "energy_released_eV": {"HSE06": 1.15, "DD-r²SCAN": 1.15, "HISS": 1.34, "r²SCAN": 0.89}, "barrier_rests_on_an_extended_curve_in": "HSE06, DD-r²SCAN and HISS", "barrier_on_the_curves_eV": {"HSE06": "over 2.5", "DD-r²SCAN": "over 2.5", "HISS": "over 2.5", "r²SCAN": "not found, as the level stops moving"}, "Marcus's_barrier_eV": {"HSE06": 1.98, "DD-r²SCAN": 1.69, "HISS": 2.4, "r²SCAN": 1.99}, "emitted_light_eV": {"HSE06": 1.02, "DD-r²SCAN": 0.98, "HISS": 1.19, "r²SCAN": 0.81}, "its_width_at_0_K_eV": {"DD-r²SCAN": 0.11, "HISS": 0.1}, "absorbed_light_that_frees_the_carrier_eV": {"HSE06": 1.28, "DD-r²SCAN": 1.27, "HISS": 1.48, "r²SCAN": 0.97}, "doubts_on_the_cross_section": "In HSE06 the capture releases over three times its relaxation energy, where one vibration gives far too little, and other routes usually take over. The coupling is that of one of several orbitals of nearly the same energy, so the carrier's own may differ. An attractive centre often captures much faster through its hydrogen-like states.", "direct_multiphonon_cross_section_at_300_K_cm²": {"HSE06": "under 1e-24", "DD-r²SCAN": "under 1e-24", "HISS": "under 1e-24"}, "in_HSE06": {"coupling_eV_per_u½Å": 0.019, "coupling_taken_at": "v_B(-1)", "Sommerfeld_factor_at_300_K": 16.0}}, "agreement_between_methods": {"the_level_lies": {"in the gap's upper half": "HSE06, DD-r²SCAN, HISS and r²SCAN"}, "the_lower_barrier_on_the_curves_is": {"the electron's": "HSE06, DD-r²SCAN and HISS"}, "the_electron's_capture_is": {"inverted": "HSE06, DD-r²SCAN, HISS and r²SCAN"}, "the_hole's_capture_is": {"inverted": "HSE06, DD-r²SCAN, HISS and r²SCAN"}, "range_of_λ_among_the_hybrids_as_percent_of_its_mean": 13}, "atoms_in_HSE06": {"orbital_that_takes_the_carrier": "By Löwdin's projections at x = 0.5 and one k-point, which can make like atoms differ, it has 22% on As4 (mostly p), 17% on As1 (mostly p), 10% on As2 (mostly p) and 6% on As3 (mostly p), and 8% on the half of the atoms that is furthest from the defect.", "bonds_and_near_distances_that_change_most_Å_from_-1_to_-2": ["As1–As2 3.354 → 3.168", "As4–As3 3.353 → 3.276", "As2–As4 3.354 → 3.284", "B5–As1 2.059 → 2.107", "B6–As2 2.059 → 2.107", "B1–As1 2.102 → 2.064", "B2–As2 2.102 → 2.064", "As6–B4 2.085 → 2.053", "B3–As5 2.085 → 2.053"], "shortest_distances_between_a_vacancy's_neighbours_Å": ["As–As 3.23 → 3.28 (3.38 in the perfect crystal)", "As–As 3.23 → 3.28 (3.38 in the perfect crystal)", "As–As 3.35 → 3.17 (3.38 in the perfect crystal)", "As–As 3.35 → 3.28 (3.38 in the perfect crystal)", "As–As 3.35 → 3.28 (3.38 in the perfect crystal)", "As–As 3.35 → 3.28 (3.38 in the perfect crystal)"], "columns": "atom | place at x = 0, in Å from the defect's middle | move to x = 1, in Å | moments at x = 0 and 1, in μB", "nearest_atoms": ["As1 | 1.14 -1.23 -1.14 | -0.02 0.11 -0.07 | 0.26 0.25", "As2 | -1.14 1.23 -1.14 | 0.02 -0.11 -0.07 | 0.27 0.26", "As3 | 1.14 1.23 1.14 | 0.01 -0.07 0.01 | 0.27 0.02", "As4 | -1.14 -1.23 1.14 | -0.01 0.07 0.01 | 0.28 0.02", "B1 | 2.35 -0.01 -2.35 | 0.03 0.01 -0.04 | 0.04 0.01", "B2 | -2.35 0.01 -2.35 | -0.03 -0.01 -0.04 | 0.04 0.01", "B3 | 2.35 0.01 2.36 | 0.03 0.03 0.04 | 0.04 0.01", "B4 | -2.36 -0.01 2.36 | -0.03 -0.03 0.04 | 0.04 0.01", "B5 | 2.39 -2.41 -0.01 | -0.05 0.07 0.00 | 0.02 0.04", "B6 | -2.39 2.41 -0.01 | 0.05 -0.07 0.00 | 0.02 0.04", "As5 | 3.57 1.20 3.57 | 0.02 0.00 0.02 | 0.03 0.00", "As6 | -3.57 -1.20 3.57 | -0.02 0.00 0.02 | 0.03 0.00"]}, "curves_in_HSE06": {"columns": "x | Q in u½Å | the cell's energy in eV above its own minimum, of v_B(-1) | of v_B(-2). Brackets mark a point that the curve leaves out, as one charge's electrons are changing their state there or before it, and a dash one that wasn't obtained.", "points": ["-3.05 | -7.16 | 2.595 | –", "-2.24 | -5.26 | 1.398 | –", "-1.49 | -3.48 | 0.606 | –", "-0.79 | -1.85 | 0.167 | (0.439)", "0.00 | 0.00 | 0.000 | 0.127", "0.25 | 0.59 | 0.014 | 0.071", "0.50 | 1.17 | 0.052 | 0.035", "0.75 | 1.76 | 0.105 | 0.011", "1.00 | 2.35 | (0.132) | 0.000", "1.94 | 4.55 | (0.502) | 0.228", "2.50 | 5.87 | (0.968) | 0.611", "3.23 | 7.58 | (1.860) | 1.406", "3.99 | 9.36 | (3.143) | 2.604"]}, "repeats": {"HSE06_in_64_sites_at_one_k_point": {"level_above_valence_band_eV": 1.29, "distance_u½Å": 1.21, "relaxation_energies_eV": [0.13, 0.13], "barriers_eV": {"hole": "over 2.5"}, "sum_of_that_cell's_own_two_relaxation_energies_at_those_structures_eV": {"HSE06 in our DFT code": 0.263, "HSE06 in VASP 6.6.1, at 600 eV": 0.263}}}, "host_crystal": {"primitive_cell_Å": ["2.3922 -2.3922 0.0000", "-2.3922 0.0000 -2.3922", "2.3922 2.3922 0.0000"], "supercell_matrix": [[-3, 0, 3], [-3, 0, -3], [-3, -6, -3]], "nearest_image_Å": 14.4, "means_over_directions_in_r²SCAN": {"optical_permittivity": 9.33, "static_permittivity": 9.39, "mean_longitudinal_optical_phonon_meV": 87}, "masses_of_one_band_and_valley_in_HSE06": {"electron": {"density_of_states": 0.35, "harmonic_mean": 0.28}, "hole": {"density_of_states": 0.47, "harmonic_mean": 0.22}}}, "notes_on_the_results": {"notes_with_values_in_HSE06_unless_they_name_another_method": ["In the search for starts v_B(-1) had another spin within 0.1 eV, so its spin is undecided.", "In HSE06, HISS and r²SCAN the carrier changes its orbital on the defect between the minima. The curves keep to one orbital, so barriers beyond that change are less sure.", "In r²SCAN the level stops moving along the line before it reaches the valence band. An excited state, which an extended curve may follow, or other motions could still take it there, so this doesn't show that holes are captured slowly.", "In r²SCAN the range of the electron's barrier includes an extension from a point at which two orbitals seem to mix, which tends to be too high."]}, "run_times": ["HSE06 relaxation and search for lower electronic states in our DFT code, 3 runs (215 atoms): 61 to 82 s each on one H200.", "HSE06 in our DFT code: both charges' relaxations, the points of both curves, and the searches for lower electronic states, 2 runs (63 to 215 atoms): 75 to 309 s each on one H200.", "HSE06 relaxation of the perfect supercell, and band edges in the primitive cell, in our DFT code, 2 runs (64 to 216 atoms): 9 to 12 s each on one H200.", "HSE06 electron–phonon couplings with the band edges in our DFT code (215 atoms): 210 s on one H200.", "DD-r²SCAN in our DFT code: both charges' relaxations, the points of both curves, and the searches for lower electronic states (215 atoms): 376 s on one H200.", "DD-r²SCAN relaxation of the perfect supercell, and band edges in the primitive cell, in our DFT code (216 atoms): 22 s on one H200.", "HISS in our DFT code: both charges' relaxations, the points of both curves, and the searches for lower electronic states (215 atoms): 407 s on one H200.", "HISS relaxation of the perfect supercell, and band edges in the primitive cell, in our DFT code (216 atoms): 29 s on one H200.", "r²SCAN in our DFT code: both charges' relaxations, the points of both curves, and the searches for lower electronic states (215 atoms): 1,736 s on 32 vCPUs (AMD EPYC).", "r²SCAN relaxation of the perfect supercell, and band edges in the primitive cell, in our DFT code (216 atoms): 34 s on 32 vCPUs (AMD EPYC)."]}